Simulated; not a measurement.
{"formula": "Sr4PdAu2", "space_group": "Cm", "property": "plasma frequency and Fermi velocity", "method": {"name": "r²SCAN", "program": "The DFT code and BoltzTraP2 26.3.1", "known_error": "In our tests on 28 metals, its plasma frequencies missed the measured ones by 13% in the median and were mostly too high, most of all in the magnets Fe and FeSn, at 1.7 and 2.6 times the measured."}, "notes": ["BoltzTraP2 interpolated the bands from 2714 irreducible k-points. The sums over the Fermi surface are at 300 K, without spin–orbit coupling. The plasma frequency is Drude's, unscreened. All electrons are taken to have one mean free path λ, which isn't calculated. Correlations that make electrons heavier are left out."], "structure": {"cell": {"a": 12.304, "b": 9.455, "c": 8.303, "beta": 109.11}, "sites": [["Sr", "2a", 0, 0, 0], ["Sr", "2a", 0.0074, 0, 0.5096], ["Sr", "2a", 0.4963, 0, 0.0036], ["Sr", "2a", 0.5051, 0, 0.504], ["Sr", "4b", 0.2266, 0.2447, 0.8677], ["Sr", "4b", 0.2419, 0.2419, 0.3663], ["Pd", "2a", 0.2791, 0, 0.1406], ["Pd", "2a", 0.2931, 0, 0.6474], ["Au", "2a", 0.7841, 0, 0.6401], ["Au", "2a", 0.7844, 0, 0.1462], ["Au", "4b", 0.4445, 0.2473, 0.7248]], "relaxed_in": "r²SCAN", "starting_structure": "a calculated one from the Alexandria database"}, "values": {"plasma_frequency_eV": 2.46, "rms_fermi_velocity_1e5_m_per_s": 3.66, "resistivity_times_mean_free_path_1e-16_ohm_m2": 31.9, "lowest_plasma_frequency_eV": 2.34, "highest_plasma_frequency_eV": 2.59, "resistivity_times_mean_free_path_along_best_axis_1e-16_ohm_m2": 30.1, "resistivity_times_mean_free_path_along_worst_axis_1e-16_ohm_m2": 33.4}, "ground_state": {"method": "r²SCAN", "program": "dft", "energy_above_hull_meV_per_atom": 27, "magnetic_order": "none"}, "notes_on_the_results": {"notes": ["The plasma frequency is 2.59 eV at 8° from [10−1], 2.46 at 15° from [101] and 2.34 along b, with a root mean square of 2.46. On their own k-mesh, these sums have 0.57 states per eV and atom at the Fermi level.", "The resistivity times λ is 30.1 × 10⁻¹⁶ Ω m² at 12° from [10−1], 32.4 at 11° from [101] and 33.4 along b, with a harmonic mean of 31.9."]}, "run_times": {"this_property": ["r²SCAN single point with band energies, 11 runs (14 atoms, 100 k-points): from 16 s (bands at 48 k-points) to 3.7 min (bands at 953 k-points) on 16 vCPUs, summing to 20 min.", "BoltzTraP2, band interpolation and Boltzmann transport, 5 runs (14 atoms, 6 bands): from 2 s (48 irreducible k-points) to 32 s (2,714 irreducible k-points) on 4 vCPUs (Intel Xeon), summing to 44 s.", "Together these used 5.4 vCPU-hours."]}}